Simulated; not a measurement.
{"formula": "RbLiBe2Cl6", "space_group": "R-3", "property": "effective masses", "method": {"name": "r²SCAN+rVV10 without spin–orbit coupling or phonons, as the bare bands' conductivity masses, averaged over each edge's carriers at 300 K", "program": "The DFT code and BoltzTraP2 26.3.1", "known_error": "We have no test on bands as narrow as its holes', whose masses depend strongly on the functional, and whose real carriers often hop as small polarons, while in our tests the electrons' masses of 12 semiconductors were 8% off HSE06's."}, "notes": ["A carrier's mass is the harmonic mean over directions.", "The distance to the next band is the least at one k-point, among the states within 0.1 eV of the edge.", "Coordinates of k are in the reciprocal axes of the conventional cell.", "The remaining notes are on the crystal's structure and ground state.", "The gap of a halide in r²SCAN+rVV10 is typically 25 to 35% too narrow, by our tests."], "structure": {"cell": {"a": 6.505, "c": 20.875}, "sites": [["Rb", "3a", 0, 0, 0], ["Li", "3b", 0, 0, 0.5], ["Be", "6c", 0, 0, 0.2356], ["Cl", "18f", 0.0137, 0.4036, 0.9062]], "relaxed_in": "r²SCAN+rVV10", "starting_structure": "a calculated one from the Alexandria database"}, "values": {"electron_mass_mₑ": 0.48, "electron_masses_by_direction_mₑ": {"in the ab plane": 0.49, "along c": 0.45}, "electron_density_of_states_mass_mₑ": 0.47, "effective_density_of_conduction_states_at_300_K_per_cm3": 8e+18, "conduction_bottom_at": "Γ", "distance_to_the_next_conduction_band_eV": 0.25, "hole_mass_mₑ": 11, "hole_masses_by_direction_mₑ": {"in the ab plane": 8.3, "along c": 25}, "hole_density_of_states_mass_mₑ": 21, "effective_density_of_valence_states_at_300_K_per_cm3": 2.4e+21, "valence_top_at": "near k = (0.51, −0.45, 0.09)", "distance_to_the_next_valence_band_eV": 0.0}, "ground_state": {"method": "r²SCAN+rVV10", "program": "dft", "energy_above_hull_meV_per_atom": 75, "magnetic_order": "none"}, "notes_on_the_results": {"notes": ["The valence band comes within 0.02 eV of its top at the zone-boundary point k = (0.5, 0, 0.5) too."]}, "run_times": {"this_property": ["r²SCAN+rVV10 single point with band energies, 3 runs (10 atoms, 50 k-points): from 9 s (bands at 27 k-points) to 14 s (bands at 36 k-points) on 4 vCPUs (Intel Xeon), summing to 32 s.", "r²SCAN+rVV10 single point with band energies, 4 runs (10 atoms, 50 k-points): from 6 s (bands at 211 k-points) to 12 s (bands at 320 k-points) on 16 vCPUs (Intel Xeon), summing to 38 s.", "BoltzTraP2, band interpolation and Boltzmann transport (10 atoms, 10 bands, 508 irreducible k-points): 21 s on 4 vCPUs (AMD EPYC).", "Together these used 14 vCPU-minutes."]}}